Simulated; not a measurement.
{"formula": "SnWO4", "space_group": "P2/c", "property": "Mössbauer parameters", "of": {"nucleus": "119Sn"}, "method": {"name": "r²SCAN", "program": "dft", "known_error": "In our tests its isomer shifts missed 27 measured ones by 0.12 mm/s on average, and its splittings were typically a quarter off, and too large for tin(II)."}, "notes": ["The parameters are for atoms at rest. Velocities are for the γ ray of 23.87 keV. The splitting has the sign of eQVzz, for the excited level's tabulated quadrupole moment Q of −132 mb (Stone, IAEA, INDC(NDS)-0833, 2021).", "The isomer shift is against CaSnO₃ or SnO₂, from the density at the nucleus by a straight line that is fitted to the measured shifts of 27 sites. How well it ranks similar crystals hasn't been tested.", "Spin–orbit coupling is left out, which can move the gradients at and beside Sn and W. In our tests it moved some heavy elements' by next to nothing, and Bi's in Bi₂Se₃ by over half.", "The remaining notes are on the crystal's structure and ground state.", "The gap in r²SCAN is typically 20 to 30% too narrow, by our tests."], "caution": "The crystal's structure or ground state is in some doubt; see the notes after the results.", "values": {"sites": {"Sn": {"isomer_shift_mm_per_s": 3.7, "quadrupole_splitting_mm_per_s": 1.19, "Vzz_1e21_V_per_m2": -13.7, "asymmetry": 0.57, "Vzz_axis": "along b"}}}, "structure": {"cell": {"a": 4.994, "b": 7.529, "c": 5.012, "beta": 84.58}, "sites": [["Sn", "2e", 0, 0.2174, 0.25], ["W", "2f", 0.5, 0.6405, 0.25], ["O", "4g", 0.2674, 0.2129, 0.6279], ["O", "4g", 0.2877, 0.4169, 0.0812]], "relaxed_in": "r²SCAN", "starting_structure": "a calculated one from the Open Quantum Materials Database"}, "ground_state": {"method": "r²SCAN", "program": "dft", "energy_above_hull_meV_per_atom": 47, "magnetic_order": "none"}, "notes_on_the_results": {"notes": ["By Löwdin's projections, Sn's valence shell holds 1.80 s and 1.17 p electrons, of which the p orbital along the axis of Vzz holds 0.49 electrons, and the two across it 0.34 each on average. These counts move charge from anions to cations, so they compare only between sites with like neighbours, and to about 0.03 electron. In our tests an imbalance of under 0.2 electron followed the gradient poorly. In a few test crystals an s electron was worth about +3.6 mm/s of shift, and a p electron −0.4.", "The remaining notes are on the crystal's structure and ground state.", "The crystal's relaxation moved far from the starting structure.", "Another structure of this formula, a measured one (COD 9007595) in space group Pnna, lies 45 meV per atom below the crystal."]}, "run_times": {"this_property": ["r²SCAN single point with electric field gradients (12 atoms, 224 k-points): 19 s on 4 vCPUs (AMD EPYC).", "r²SCAN single point (12 atoms, 224 k-points): 24 s on 4 vCPUs (AMD EPYC).", "Together these used 2.9 vCPU-minutes."]}}